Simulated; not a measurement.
{"formula": "Ag2GaAl6", "space_group": "Immm", "property": "plasma frequency and Fermi velocity", "method": {"name": "r²SCAN", "program": "The DFT code and BoltzTraP2 26.3.1", "known_error": "In our tests on 28 metals, its plasma frequencies missed the measured ones by 13% in the median and were mostly too high, most of all in the magnets Fe and FeSn, at 1.7 and 2.6 times the measured."}, "notes": ["BoltzTraP2 interpolated the bands from 8362 irreducible k-points. The sums over the Fermi surface are at 300 K, without spin–orbit coupling. The plasma frequency is Drude's, unscreened. All electrons are taken to have one mean free path λ, which isn't calculated. Correlations that make electrons heavier are left out."], "structure": {"cell": {"a": 4, "b": 8.453, "c": 8.814}, "sites": [["Ag", "4g", 0, 0.329, 0], ["Ga", "2a", 0, 0, 0], ["Al", "4i", 0, 0, 0.3386], ["Al", "8l", 0, 0.3348, 0.3277]], "relaxed_in": "r²SCAN", "starting_structure": "a calculated one from the Alexandria database"}, "values": {"plasma_frequency_eV": 8.67, "rms_fermi_velocity_1e5_m_per_s": 11.3, "resistivity_times_mean_free_path_1e-16_ohm_m2": 8.0, "lowest_plasma_frequency_eV": 7.92, "highest_plasma_frequency_eV": 9.49, "resistivity_times_mean_free_path_along_best_axis_1e-16_ohm_m2": 6.64, "resistivity_times_mean_free_path_along_worst_axis_1e-16_ohm_m2": 9.35}, "ground_state": {"method": "r²SCAN", "program": "dft", "energy_above_hull_meV_per_atom": 87, "magnetic_order": "none"}, "notes_on_the_results": {"notes": ["The plasma frequency is 9.49 eV along a, 8.52 along b and 7.92 along c, with a root mean square of 8.67. On their own k-mesh, these sums have 0.37 states per eV and atom at the Fermi level.", "The resistivity times λ is 6.64 × 10⁻¹⁶ Ω m² along a, 8.50 along b and 9.35 along c, with a harmonic mean of 8.00.", "The remaining notes are on the crystal's structure and ground state.", "The crystal's relaxation began in space group C2/m with 9 atoms in the primitive cell, and ended within 0.03 Å of the higher symmetry of space group Immm."]}, "run_times": {"this_property": ["r²SCAN single point with band energies, 14 runs (9 atoms, 288 k-points): from 8 s (bands at 171 k-points) to 28 s (bands at 1,476 k-points) on 16 vCPUs (AMD EPYC), summing to 3.9 min.", "BoltzTraP2, band interpolation and Boltzmann transport, 4 runs (9 atoms): from 11 s (6 bands, 171 irreducible k-points) to 58 s (7 bands, 2,952 irreducible k-points) on 4 vCPUs (AMD EPYC), summing to 1.7 min.", "BoltzTraP2, band interpolation and Boltzmann transport (9 atoms, 7 bands, 8,362 irreducible k-points): 5.3 min on 32 vCPUs (AMD EPYC).", "Together these used 4.0 vCPU-hours."]}}